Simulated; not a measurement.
{"property": "adsorption energy", "adsorbate": "C4F8", "adsorbate_name": "octafluorocyclobutane", "adsorbate_formula": "C4F8", "surface": "TiN(111), with a full layer of O in the places of the next N", "series": ["Adsorption of the fluorocarbons on TiN(111), with a full layer of O in the places of the next N, changing the carbon frame", "Adsorption of C4F8 on TiN(111), changing how the surface is ended"], "definition": "The energy of the slab with one adsorbate, less those of the relaxed clean slab and the free adsorbate, so that a negative one means binding. It has no zero-point, thermal or spin–orbit term.", "method": "Plane-wave PAW DFT, with a dipole correction and Gaussian smearing of 0.2 eV, extrapolated to none. r²SCAN+rVV10 relaxed the slabs at a cutoff of 570 eV with a shifted 2×2 mesh, and their energies are single points with a shifted 3×3 mesh. rev-vdW-DF2 and vdW-DF2 each relaxed the lowest structure and its references again, with no search of its own (so a looser form may be lower in it) and with the slab scaled to its own lattice, at 510 eV (570 for vdW-DF2). The free adsorbate is in a box, at Γ with 0.01 eV of smearing, relaxed from a conformer that the learned potential OrbMol chose. The DFT code's cutoffs are the middle of a smooth edge, and its single points have its search for lower electronic states. The slab's runs have no spin.", "slab": "The slab was cut from the bulk crystal, with 7 atomic layers, of which 4 are Ti. The lowest 3 are held at the bulk's places. A held layer of O covers its back. Its cell has 48 Ti, 36 N and 24 O, and one adsorbate on one side, which is 1.08 per nm².", "search": "The learned potential PET-MAD with D3 and another learned potential proposed poses from 240 starts and 48 further moves. DFT took a few steps in 10 trials, and went on to relax 4. The search was for the whole molecule, and didn't look for its reactions, whose products may lie much lower. Starts were put in contact, so a barrier may lie between the gas and a structure here.", "known_errors": "This sort of face wasn't checked against measurements. On others r²SCAN+rVV10 mostly bound small adsorbates too strongly, with mean errors of 23% for atoms, radicals and CO on bare metals, 31% for other molecules there and 41% on bare conducting compounds. Against the RPA on its own structures, on Cu, Ru, Mo and TiN, r²SCAN+rVV10 bound molecules more strongly by 0.42 eV on average (44%, in 38 cases), and atoms and radicals by 0.45 eV (12%, in 17). rev-vdW-DF2 did so by 21% and 13%. In 70 random cases, two searches that were at least as thorough as this one differed by over 0.05 eV in five (by up to 1.2 eV, or about 50%), and in a sixth only one of them found a minimum with the molecule whole. So a lower structure is missed in a few per cent or more. In 25 cases, 1.3 to 2 times the area moved the energy by 0.02 eV on average (1%), and 0.19 at most. On ten metallic faces two more held layers moved CO's and O's energies by 0.06 eV on average (2%), and by 0.13 at most.", "notes": ["The full, ordered layer is an idealised ending."], "adsorption_energy_eV": {"r²SCAN+rVV10": -0.42, "rev-vdW-DF2": -0.3, "vdW-DF2": -0.37}, "agreement": "The 3 functionals agree on the sign. They span 0.12 eV, or 29% of r²SCAN+rVV10's value.", "in_r²SCAN+rVV10": {"geometry": {"about": "A bond here is a distance within 0.4 Å of the sum of two covalent radii, or 0.3 Å with H.", "binding": "No atom of it is within bonding distance of the surface, and it has no ordinary hydrogen bond.", "pair_that_comes_nearest_to_a_bond_ang": {"adsorbate F to surface Ti": 3.37}, "height_of_its_lowest_F_over_the_outermost_O_ang": 2.43, "largest_move_in_the_slab_but_for_H_ang": {"O": 0.01}, "shortest_distance_to_its_periodic_images_ang": 6.93}, "parts_of_the_energy_eV": {"straining_the_slab": 0.0, "straining_the_adsorbate": 0.01, "joining_the_two_in_those_shapes": -0.43}, "rVV10's_term_within_the_whole_eV": -0.33, "bader_charges_e": {"net_on_the_adsorbate's_atoms": -0.02}, "dipole_of_the_free_adsorbate_debye": 0.0, "work_function_clean_and_covered_eV": [5.64, 5.61], "d_band_centre_of_the_clean_site_from_the_fermi_level_eV": {"Ti": 0.69}, "structure": {"about": "In Å, from the slab's nearest atom, with z along the outward normal.", "cell_ang": [[10.347, 0.0, 0.0], [-5.174, 8.961, 0.0], [0.0, 0.0, 30.0]], "adsorbate": ["F -1.68 2.88 5.26", "C -0.58 2.48 4.62", "F -0.22 1.26 5.05", "C 0.61 3.50 4.63", "F 0.25 4.71 5.05", "F 1.71 3.09 5.27", "C 0.68 3.41 3.06", "F 1.74 2.71 2.63", "F 0.62 4.58 2.43", "C -0.64 2.56 3.06", "F -1.70 3.26 2.61", "F -0.57 1.39 2.43"], "nearest_atoms_of_the_slab": ["O 0.00 0.00 0.00", "O 0.00 5.99 0.00", "O 0.00 2.99 0.01", "O 2.59 1.50 0.00", "O -2.59 4.49 0.00", "O 2.59 4.49 0.01", "O -2.59 1.50 0.01", "Ti 0.87 4.50 -0.93", "Ti -1.72 3.00 -0.92", "Ti 0.87 1.51 -0.92", "Ti -1.72 0.02 -0.92"]}}, "as_the_other_functionals_relaxed_it": {"rev-vdW-DF2": {"lattice_longer_by_percent": 0.1, "distance_from_its_F_to_Ti_ang": 3.51}, "vdW-DF2": {"lattice_longer_by_percent": 2.5, "distance_from_its_F_to_Ti_ang": 3.6}}, "orbital_levels_from_the_vacuum_eV": {"about": "An empty level within 1.2 eV of the vacuum is left out.", "r²SCAN+rVV10": {"free_adsorbate": {"highest_filled": -8.22, "lowest_empty": -1.9}}}, "runs_below": "They are those on the slab with its adsorbate, and any that ran out of memory. The references' had like inputs, and are left out with their warnings. The first steps were stopped after six on purpose, which the DFT code can call a failure.", "run_times": ["relaxations with a learned potential, and not DFT (120 atoms): 41 s on one shared H100.", "search for poses with the learned potential PET-MAD-S 1.6.0 and D3 (120 atoms): 1,233 s on 16 vCPUs (AMD EPYC).", "r²SCAN+rVV10 first steps from several poses in the DFT code, 3 runs (120 atoms): 427 to 2,215 s each on 8 vCPUs (AMD EPYC, Intel Xeon).", "r²SCAN+rVV10 relaxation, 3 runs (120 atoms): 71 to 462 s each on 8 vCPUs (AMD EPYC, Intel Xeon).", "run in the DFT code that needed more memory, 2 runs: 548 to 558 s each on 8 vCPUs (AMD EPYC).", "r²SCAN+rVV10 single point (120 atoms): 442 s on 16 vCPUs (Intel Xeon).", "r²SCAN+rVV10 single point, 2 runs (120 atoms): 414 to 429 s each on 8 vCPUs (AMD EPYC).", "rev-vdW-DF2 relaxation (120 atoms): 184 s on 8 vCPUs (AMD EPYC).", "rev-vdW-DF2 single point (120 atoms): 103 s on 8 vCPUs (AMD EPYC).", "vdW-DF2 relaxation (120 atoms): 2,031 s on 8 vCPUs (Intel Xeon).", "vdW-DF2 single point (120 atoms): 158 s on 16 vCPUs (Intel Xeon)."]}